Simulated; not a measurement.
{"formula": "YCo4In6", "space_group": "C2", "property": "magnetic ground state among collinear orders", "method": {"name": "r²SCAN", "program": "dft", "known_error": "On metals of V to Ni other than oxides and halides in our tests, it told rightly whether a magnet has a net moment or is an antiferromagnet in 82 of 96, made strong magnets' net moments 14% too large on average, and gave moments to 13 of 22 that have no magnetic order. Its competing phases and elements may have used any of our builds. Put on one zero, their energies agreed within 0.13 meV per atom in nine of ten, but about one magnetic run in fifty ended in another state."}, "notes": ["The moments are spins alone, and a site's is that within a sphere whose radius is about 0.4 of its atom's shortest bond.", "A label such as Co1 counts that element's sites, in the structure's order.", "r²SCAN puts the magnetic metals Cr, Fe and Co too low in energy beside many of their compounds, so one that has been made can seem unstable, most of all where that element is among its competing phases.", "Plain r²SCAN's moments in the antiferromagnetic metals that we tested were about right where the measured ones are large, but 1 to 2 μB too high where those are about 2 μB or less. Plain r²SCAN also gives moments, small or large, to many metals that have no magnetic order."], "caution": "Some of these results are doubtful; see the notes after them.", "values": {"magnetic_order": "antiferromagnetic", "kind_of_order_is_decided_in_this_method": true, "net_moment_μB_per_formula_unit": 0.0, "site_moments_μB": {"Co1": [1.6, -1.6], "Co2": [1.56, -1.56]}, "list_of_orders": [{"order": "parallel spins", "energy_meV_per_magnetic_atom": 0}, {"order": "the ground state's order (spins opposed in none of the Co–Co pairs at 2.34 Å, half at 4.82 Å and half at 5.10 Å)", "energy_meV_per_magnetic_atom": 9.6}, {"order": "spins opposed in none of the Co–Co pairs at 2.34 Å, all at 4.82 Å and 2/3 at 5.10 Å", "energy_meV_per_magnetic_atom": 20}, {"order": "spins opposed in none of the Co–Co pairs at 2.34 Å, none at 4.82 Å and 2/3 at 5.10 Å", "energy_meV_per_magnetic_atom": 38}, {"order": "spins opposed in all of the Co–Co pairs at 2.34 Å, all at 4.82 Å and none at 5.10 Å (1.1 μB on Co)", "energy_meV_per_magnetic_atom": 238}]}, "structure": {"cell": {"a": 11.61, "b": 6.708, "c": 6.701, "beta": 124.16}, "sites": [["Y", "2a", 0, 0, 0], ["Co", "4c", 0.0562, 0.6813, 0.4012], ["Co", "4c", 0.0671, 0.3769, 0.7189], ["In", "2a", 0, 0.5084, 0], ["In", "2b", 0, 0.0294, 0.5], ["In", "4c", 0.2172, 0.3405, 0.5282], ["In", "4c", 0.2208, 0.7115, 0.9032]], "relaxed_in": "r²SCAN", "starting_structure": "a calculated one from the Alexandria database"}, "ground_state": {"method": "r²SCAN", "program": "dft", "energy_above_hull_meV_per_atom": 86}, "notes_on_the_results": {"notes": ["By their coarse meshes of k-points, the list's energies can be several meV off.", "The crystal's relaxation began in space group I-42m with 11 atoms in the primitive cell, and didn't keep that symmetry.", "Spins are parallel out to 2.90 Å, and opposed in all of the Co1–Co1 pairs at 4.77 Å and in none of the Co1–Co2 pairs at 4.81 Å.", "This is the lowest state found from 11 collinear starts. The list's distances and energies, per Co, are from rougher runs with fewer k-points, on the structure relaxed from parallel spins. With the two compared states relaxed and with the full k-points, this state lies 5.4 meV per Co below parallel spins. The list leaves out further states, from +108 up.", "This order ends lower than in the list, after a relaxation that strains the crystal by up to 1.2% and shifts atoms by up to 0.16 Å."]}}